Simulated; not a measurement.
{"formula": "K3Ca2TaO6", "space_group": "C2/m", "property": "Bader charges", "method": {"name": "r²SCAN, with Bader's analysis of the density", "program": "our DFT code", "known_error": "In our tests on over 100 crystals, our DFT code's and VASP's mean charges of an element differed by 0.01 e in the median, and by about 0.3 e at most, in perchlorates, where our DFT code's match a calculation with all the electrons."}, "notes": ["A Bader charge is not an oxidation state: in a salt it's usually smaller, and in an alloy it also counts how the atoms share the space.", "Our own script averages the atoms' charges, and gives any maximum of the density on a bond between two like atoms of a non-metal or metalloid to those atoms.", "The values leave out spin–orbit coupling.", "The remaining notes are on the crystal's structure and ground state.", "In a wide-gap oxide of Ti, V, Nb, Ta, Mo or W, the gap in r²SCAN is typically 0 to 15% below the measured edge of absorption, by our tests."], "values": {"mean_charges_e": {"K": 0.81, "Ca": 1.55, "Ta": 2.95, "O": -1.41}, "mean_basin_volumes_Å3": {"K": 18.0, "Ca": 11.8, "Ta": 9.3, "O": 15.4}}, "structure": {"cell": {"a": 5.83, "b": 10.084, "c": 6.398, "beta": 107.72}, "sites": [["K", "2a", 0, 0, 0], ["K", "4g", 0, 0.3303, 0], ["Ca", "4h", 0, 0.1665, 0.5], ["Ta", "2d", 0, 0.5, 0.5], ["O", "4i", 0.2728, 0, 0.6847], ["O", "8j", 0.2063, 0.3552, 0.6841]], "relaxed_in": "r²SCAN", "starting_structure": "a calculated one from the Alexandria database"}, "ground_state": {"method": "r²SCAN", "program": "our DFT code", "energy_above_hull_meV_per_atom": 0, "magnetic_order": "none"}, "run_times": {"this_property": ["Our DFT code, r²SCAN single point with Bader charges (12 atoms, 245 k-points): 21 s on 4 vCPUs (Intel Xeon)."]}}